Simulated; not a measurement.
{"formula": "VPdGa2", "space_group": "P4/mmm", "property": "magnetic ground state among collinear orders", "method": {"name": "r²SCAN", "program": "dft", "known_error": "On metals of V to Ni other than oxides and halides in our tests, it told rightly whether a magnet has a net moment or is an antiferromagnet in 82 of 96, made strong magnets' net moments 14% too large on average, and gave moments to 13 of 22 that have no magnetic order. Its competing phases and elements may have used any of our builds. Put on one zero, their energies agreed within 0.13 meV per atom in nine of ten, but about one magnetic run in fifty ended in another state."}, "notes": ["The moments are spins alone, and a site's is that within a sphere whose radius is about 0.4 of its atom's shortest bond.", "Plain r²SCAN's moments in the antiferromagnetic metals that we tested were about right where the measured ones are large, but 1 to 2 μB too high where those are about 2 μB or less. Plain r²SCAN also gives moments, small or large, to many metals that have no magnetic order."], "caution": "Some of these results are doubtful; see the notes after them.", "structure": {"cell": {"a": 2.772, "c": 7.483}, "sites": [["V", "1a", 0, 0, 0], ["Pd", "1b", 0, 0, 0.5], ["Ga", "2h", 0.5, 0.5, 0.2558]], "relaxed_in": "r²SCAN", "starting_structure": "a calculated one from the Alexandria database"}, "values": {"magnetic_order": "antiferromagnetic", "kind_of_order_is_decided_in_this_method": true, "net_moment_μB_per_formula_unit": 0.0, "site_moments_μB": {"V": [1.46, -1.46], "Pd": [0.09, -0.09]}, "list_of_orders": [{"order": "the ground state's order (spins opposed in all of the V–V pairs at 2.77 Å and none at 7.48 Å)", "energy_meV_per_magnetic_atom": -91}, {"order": "spins opposed in half of the V–V pairs at 2.77 Å and all at 7.48 Å (1.0 μB on V)", "energy_meV_per_magnetic_atom": -46}, {"order": "spins opposed in all of the V–V pairs at 2.77 Å and all at 7.48 Å", "energy_meV_per_magnetic_atom": -11.2}, {"order": "parallel spins (0.6 μB on V)", "energy_meV_per_magnetic_atom": 0}]}, "ground_state": {"method": "r²SCAN", "program": "dft", "energy_above_hull_meV_per_atom": 72}, "notes_on_the_results": {"notes": ["By their coarse meshes of k-points, the list's energies can be several meV off.", "Spins are opposed in all of the V–V pairs at 2.77 Å and in none at 3.92 Å. The spins form alternating (110) layers, 2.0 Å apart.", "This is the lowest state found from 16 collinear starts. The list's distances and energies, per V, are from rougher runs with fewer k-points, on one structure close to the final one. With the two compared states relaxed and with the full k-points, this state lies 76 meV per V below parallel spins. The list leaves out further states, from +4.4 up."]}}